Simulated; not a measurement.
{"formula": "PbFe2O(BO3)2", "space_group": "R32", "property": "band gap", "method": {"name": "HSE06, without phonons or spin–orbit coupling, but for the values that name the coupling", "program": "dft", "known_error": "In our tests on 44 magnetic insulators of 3d metals, HSE06 missed the measured gap, mostly an edge of absorption, by 0.7 eV on average, and was usually too wide."}, "notes": ["Whether the gap is direct is judged in the zone of the magnetic cell, which is twice as large as the crystal's primitive cell and folds its bands.", "Excitations within a partly filled d shell can absorb light far below this gap.", "That is with the moments along c, and is only an estimate, since a magnet's band edges may be other states in the two methods.", "The remaining notes are on the crystal's structure and ground state.", "r²SCAN+U can choose the wrong magnetic order, or give one to a crystal that really has none."], "caution": "The crystal's structure or ground state is in some doubt; see the notes after the results.", "values": {"band_gap_eV": 4.07, "gap_type": "indirect, but nearly direct", "least_direct_gap_eV": 4.1, "band_gap_with_spin_orbit_eV": 3.98, "sizes_of_the_largest_moments_within_atomic_spheres_μB": {"Fe": 3.72}}, "structure": {"cell": {"a": 5.052, "c": 25.03}, "sites": [["Pb", "3a", 0, 0, 0], ["Fe", "6c", 0, 0, 0.4291], ["B", "6c", 0, 0, 0.2673], ["O", "3b", 0, 0, 0.5], ["O", "18f", 0.0388, 0.289, 0.2689]], "relaxed_in": "r²SCAN+U (U = 2.5 eV on Fe)", "starting_structure": "a calculated one from the Alexandria database"}, "ground_state": {"method": "r²SCAN+U", "program": "dft", "energy_above_hull_meV_per_atom": 77, "band_gap_eV": 3.07, "band_gap_with_spin_orbit_eV": 2.99, "magnetic_order": "antiferromagnetic"}, "notes_on_the_results": {"notes": ["The gap with spin–orbit coupling is HSE06's, less the 0.09 eV that the coupling takes from the gap in r²SCAN+U on this structure.", "The remaining notes are on the crystal's structure and ground state.", "In its magnetic order, a distortion shifts atoms by up to 0.02 Å, which is averaged out in the structure that is given."]}, "run_times": {"this_property": ["HSE06 single point with band energies (24 atoms, 16 k-points, bands at 8 k-points, spin-polarised): 67 s on 16 vCPUs (AMD EPYC)."]}}